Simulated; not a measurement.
{"formula": "Ba2RhN", "space_group": "P4/mmm", "property": "electric field gradients and quadrupole couplings", "method": {"name": "r²SCAN+rVV10", "program": "dft", "known_error": "In our tests on 74 crystals, none a known magnet or with a U, 83 quadrupole couplings lay typically 10% from the measured ones, but small ones can be far off, and in four salts with nearly degenerate d orbitals Fe's Mössbauer splittings were mostly 1.6 to 3 times too large."}, "notes": ["The gradients are for atoms at rest. Vzz is the tensor's principal value of largest size. A coupling is the size of eQVzz/h, for the isotope's tabulated quadrupole moment Q (Stone, IAEA, INDC(NDS)-0833, 2021).", "The gradients are those of the magnetic state, whose order, uneven filling of the orbitals or slight distortion can give a site a gradient or an asymmetry that the structure's symmetry forbids. Where it makes a site's atoms differ, the largest is given. An NQR line leaves out the hyperfine field of that order, which would split it."], "caution": "Some of these results are doubtful; see the notes after them.", "values": {"sites": {"Ba": {"Vzz_1e21_V_per_m2": -28.0, "asymmetry": 0.21, "isotope": "137Ba", "quadrupole_coupling_size_MHz": 160, "highest_NQR_line_MHz": 80.5}, "Rh": {"Vzz_1e21_V_per_m2": -17.6, "asymmetry": 0.0}, "N": {"Vzz_1e21_V_per_m2": -3.62, "asymmetry": 0.0, "Vzz_axis": "along c (towards a neighbouring Rh)", "isotope": "14N", "quadrupole_coupling_size_MHz": 1.79, "highest_NQR_line_MHz": 1.34}}}, "structure": {"cell": {"a": 5.654, "c": 3.792}, "sites": [["Ba", "2e", 0, 0.5, 0.5], ["Rh", "1a", 0, 0, 0], ["N", "1b", 0, 0, 0.5]], "relaxed_in": "r²SCAN+rVV10", "starting_structure": "a calculated one from the Alexandria database"}, "ground_state": {"method": "r²SCAN+rVV10", "program": "dft", "energy_above_hull_meV_per_atom": 5, "magnetic_order": "ferromagnetic", "kind_of_order_is_decided_in_this_method": false}, "notes_on_the_results": {"notes": ["By Löwdin's projections, N's p orbital along the axis of Vzz holds 1.44 electrons, and the two across it 1.33 each on average. These counts move charge from anions to cations, so they compare only between sites with like neighbours, and to about 0.03 electron. In our tests an imbalance of under 0.2 electron followed the gradient poorly.", "At Ba and Rh, a coarser mesh of k-points may change the gradient by up to a quarter, or by 0.04 × 10²¹ V/m² where it is small.", "The remaining notes are on the crystal's structure and ground state.", "The magnetic order is undecided, since no order with opposed spins was tried. DFT often gives a metal weak moments that the real one lacks, so this one's may not be real."]}, "run_times": {"this_property": ["r²SCAN+rVV10 single point with electric field gradients, 2 runs (4 atoms, spin-polarised): 42 s (3,328 k-points) and 75 s (8,000 k-points) on 16 vCPUs (AMD EPYC).", "r²SCAN+rVV10 single point (4 atoms, 1,764 k-points, spin-polarised): 16 s on 16 vCPUs (AMD EPYC).", "Together these used 35 vCPU-minutes."]}}